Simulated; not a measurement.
{"formula": "WMo3Se4S4", "space_group": "P-6m2", "property": "Bader charges", "method": {"name": "r²SCAN+rVV10, with Bader's analysis of the density", "program": "our DFT code", "known_error": "In our tests on over 100 crystals, our DFT code's and VASP's mean charges of an element differed by 0.01 e in the median, and by about 0.3 e at most, in perchlorates, where our DFT code's match a calculation with all the electrons."}, "notes": ["Sites are numbered by element in the order of the structure's list, and are given only where an element's atoms differ by 0.05 e or more.", "A Bader charge is not an oxidation state: in a salt it's usually smaller, and in an alloy it also counts how the atoms share the space.", "Our own script averages the atoms' charges, and gives any maximum of the density on a bond between two like atoms of a non-metal or metalloid to those atoms.", "The values leave out spin–orbit coupling.", "The remaining notes are on the crystal's structure and ground state.", "With spin–orbit coupling a gap in r²SCAN+rVV10 is usually too narrow, so it needn't be nearer the real one than the gap without."], "caution": "The crystal's structure or ground state is in some doubt; see the notes after the results.", "values": {"mean_charges_e": {"W": 1.15, "Mo": 1.23, "Se": -0.54, "S": -0.67}, "charges_of_unlike_sites_e": {"Mo1": 1.03, "Mo2": 1.33, "Se1": -0.57, "Se2": -0.51}, "mean_basin_volumes_Å3": {"W": 13.9, "Mo": 13.0, "Se": 23.2, "S": 21.6}}, "structure": {"cell": {"a": 3.236, "c": 25.546}, "sites": [["W", "1a", 0, 0, 0], ["Mo", "1b", 0, 0, 0.5], ["Mo", "2h", "1/3", "2/3", 0.2501], ["Se", "2h", "1/3", "2/3", 0.0661], ["Se", "2h", "1/3", "2/3", 0.4342], ["S", "2g", 0, 0, 0.19], ["S", "2g", 0, 0, 0.3103]], "relaxed_in": "r²SCAN+rVV10", "starting_structure": "a calculated one from the Alexandria database"}, "ground_state": {"method": "r²SCAN+rVV10", "program": "our DFT code", "energy_above_hull_meV_per_atom": 29, "magnetic_order": "none"}, "notes_on_the_results": {"notes": ["The remaining notes are on the crystal's structure and ground state.", "The crystal's relaxation began in space group P3m1 with 12 atoms in the primitive cell, and ended within 0.03 Å of the higher symmetry of space group P-6m2.", "Another structure of this formula, one from the Materials Project in space group P3m1, lies 15 meV per atom below the crystal.", "At its size, the gap in r²SCAN+rVV10 is typically 20 to 40% too narrow, by our tests, and can be under half the real one."]}, "run_times": {"this_property": ["Our DFT code, r²SCAN+rVV10 single point with Bader charges (12 atoms, 288 k-points): 47 s on 4 vCPUs (AMD EPYC)."]}}